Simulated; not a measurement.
{"material": "amorphous SiO₂/largely crystalline HfO₂ with an oxide layer of 75% Ga and 25% Te", "family": "dipole layers between amorphous silica and largely crystalline hafnia", "design": {"dopant": "Te", "codopant": "Ga", "share": 75}, "added_cations_1e14_per_cm2": {"Ga": 5.44, "Te": 1.81}, "method": "Learned potentials made this structure. NEP89 quenched the two films, and PET-MAD relaxed them, and then, with every mass set to 25 u, melted the middle of the stack at 5000 K, held it at 3200 K for 4.5 ps, cooled it to 1400 K in 9 ps and then to 100 K, and relaxed it. r²SCAN at 500 eV (PAW, Γ point, dipole correction) then relaxed it for up to 12 steps, towards 0.12 eV/Å. Atoms tagged 0 stayed where the potentials put them, and those tagged 2 moved as one body. The undoped stacks' and crystalline oxides' values were calculated beforehand in the DFT code, with the same PAW files. A threshold shift is the vacuum step of a blank, which is the same stack with a layer of HfO₂, less this stack's.", "check_against_measurements": "This method missed its check: for six elements, differences between mean shifts were 0.32 V off, where 0.25 was allowed and predicting no change gives 0.44. That supports a large change's direction, and not its size. The other quantities are unchecked. No measured shift was compared for Ga. No measured shift was compared for Te.", "limits": "There is no silicon channel, gate metal or fixed charge, and the layer was put at the interface by hand. The potentials have no explicit long-range electrostatics. PET-MAD's energies favour large dipoles more than r²SCAN's do, so it probably exaggerates differences between layers. The slab's free faces can set its gap. The melt's height is fixed by an assumed volume for each oxide, which the added thickness mostly repeats.", "note": "This is one small glass. Its step scatters from glass to glass by 0.6 to 1.2 V, depending on the layer, so only the mean of many is a prediction. A state's shares are as the DFT code divides it among the atoms, and another division would give other shares.", "zero_of_the_shifts": "The blank only adds HfO₂ to HfO₂, which should shift nothing, yet its vacuum step lies 0.26 ± 0.05 V from that of the stack with no layer, for an unknown cause. So the zero of these shifts is unsure by about that much, and those from the blank were mostly more negative than the measured ones. This layer's mean shift is negative from the blank and positive from the stack with no layer, so the calculation doesn't show which way it moves a threshold.", "threshold_shift_of_all_cells_V": {"mean": -0.071, "standard_error": 0.067, "cells": 128, "mean_from_the_stack_with_no_layer": 0.193}, "r2SCAN": {"vacuum_step_hafnia_less_silica_eV": -0.54, "slab_gap_eV": 2.69, "highest_filled_state_shares": {"O": 0.95, "Si": 0.0, "Hf": 0.05, "Ga": 0.0, "Te": 0.0}, "lowest_empty_state_shares": {"O": 0.42, "Si": 0.02, "Hf": 0.02, "Ga": 0.01, "Te": 0.53}, "threshold_shift_V": -0.234, "largest_force_left_eV_per_angstrom": 0.107, "dopants": {"Ga": {"effective_coordination_number": 3.98, "oxygen_bond_angstrom": 1.875, "share_of_its_oxygens_on_Si": 0.29, "share_of_its_oxygens_on_Hf": 0.71}, "Te": {"effective_coordination_number": 3.11, "oxygen_bond_angstrom": 1.916, "share_of_its_oxygens_on_Si": 0.43, "share_of_its_oxygens_on_Hf": 0.71}}, "Si_O_Si_bridges": 41, "oxygens_on_one_Si": 14, "O_O_bonds": 0}, "structure_from_the_learned_potentials": {"cell_angstrom": [10.5, 10.5, 29.0], "elements": "O O O O O O Si O O O O Si O Si O O O O O O Si Si O O O Si O O Si Si O O Si O O O Si Si O O O Si O Si O Si O O O O O Si Si Si O O Si Si O Si O Si O Si O O O Si O O O Si O O O Hf O O O Hf Hf Hf O O O Hf Hf O O O O O O O O O O O Hf O O Hf O Hf O Hf O O Hf Hf O O Hf O O Hf Hf Hf O O O O O Hf Hf Hf O O O O O O Hf O O O Hf Hf O O Hf Hf O O O O Ga O O Ga O O O Ga Ga O Ga O Te O Te O Ga O O", "tags": "100011010110110101000100011010111101001101001011100110001101101100100010121122221211212212122221111112212112212121122112222121111212211211122212111111111111111111111", "positions_angstrom": [[4.923, 5.779, 11.703], [0.661, 9.747, 8.244], [6.392, 0.08, 5.979], [7.056, 6.276, 7.869], [6.451, 2.049, 14.995], [6.612, 4.622, 9.954], [3.548, 4.322, 8.49], [8.956, 6.428, 15.073], [1.014, 5.761, 5.621], [0.93, 1.293, 9.88], [6.433, 9.175, 18.88], [2.032, 4.522, 5.92], [2.687, 7.183, 11.758], [6.827, 9.506, 10.02], [0.21, 8.219, 6.126], [9.041, 2.285, 9.603], [8.786, 9.761, 6.969], [3.502, 5.486, 9.608], [6.623, 9.384, 8.393], [3.448, 2.837, 9.138], [7.683, 5.137, 8.8], [8.89, 8.646, 11.965], [4.848, 4.446, 7.521], [6.923, 8.059, 6.043], [3.56, 4.6, 5.268], [10.425, 5.593, 9.391], [5.801, 3.317, 12.266], [0.083, 6.417, 8.032], [1.517, 10.353, 9.463], [8.781, 2.547, 7.993], [8.015, 8.51, 10.543], [2.522, 4.546, 11.802], [1.971, 2.246, 15.086], [4.426, 10.417, 13.987], [0.452, 0.403, 5.865], [0.357, 2.945, 11.701], [10.4, 6.648, 6.422], [6.131, 1.59, 6.546], [0.448, 4.056, 9.429], [5.766, 4.347, 16.627], [1.228, 3.154, 5.471], [0.069, 2.642, 10.157], [7.602, 1.926, 7.105], [0.953, 1.858, 6.432], [1.56, 9.207, 10.592], [5.069, 4.354, 5.914], [8.866, 5.706, 9.789], [5.459, 9.335, 10.997], [6.834, 0.29, 12.927], [2.431, 1.623, 7.041], [10.278, 2.245, 7.486], [1.376, 3.787, 12.642], [8.051, 0.86, 11.825], [3.51, 1.493, 8.234], [5.62, 2.829, 5.594], [5.017, 1.381, 7.7], [5.392, 5.909, 16.286], [6.183, 4.748, 11.565], [8.871, 6.285, 5.936], [3.378, 5.771, 11.219], [8.33, 2.315, 12.326], [7.275, 6.494, 6.277], [7.358, 5.244, 12.618], [1.234, 7.742, 11.22], [2.263, 4.556, 7.532], [8.531, 4.134, 7.861], [7.242, 0.552, 10.424], [10.399, 9.663, 6.798], [6.222, 5.468, 5.522], [3.064, 0.186, 9.043], [10.371, 7.962, 12.087], [7.186, 9.444, 6.858], [1.199, 8.907, 19.451], [4.019, 10.147, 23.72], [0.35, 6.38, 20.109], [9.261, 1.636, 19.247], [9.256, 2.501, 21.718], [7.516, 7.707, 23.674], [7.521, 10.15, 23.722], [5.767, 3.748, 23.302], [7.394, 3.138, 16.751], [7.518, 1.09, 22.197], [1.695, 0.657, 15.092], [7.457, 1.246, 20.121], [4.017, 2.454, 23.669], [3.734, 3.845, 17.65], [4.022, 6.335, 22.196], [9.269, 10.471, 21.908], [9.142, 0.716, 14.718], [4.016, 4.898, 23.728], [9.215, 10.26, 11.993], [2.262, 2.494, 21.717], [0.522, 4.894, 23.732], [9.264, 7.748, 21.717], [5.771, 10.472, 21.905], [2.202, 2.736, 13.559], [5.823, 6.754, 17.586], [3.382, 10.422, 17.378], [10.496, 0.001, 15.946], [4.099, 6.801, 20.061], [8.784, 9.23, 16.471], [5.771, 9.0, 23.294], [5.764, 2.498, 21.714], [2.226, 6.947, 19.447], [7.517, 4.899, 23.732], [10.072, 4.614, 15.279], [8.985, 4.537, 17.12], [0.512, 2.452, 23.673], [9.266, 3.749, 23.307], [5.957, 7.41, 19.432], [5.77, 5.219, 21.912], [2.615, 7.631, 17.63], [7.518, 6.338, 22.202], [0.603, 1.192, 20.148], [0.737, 3.043, 15.754], [2.272, 8.996, 23.295], [0.522, 6.332, 22.2], [4.591, 0.774, 16.131], [10.329, 3.578, 19.451], [2.278, 7.744, 21.71], [7.511, 2.456, 23.675], [4.026, 7.705, 23.668], [9.27, 5.222, 21.92], [2.143, 0.409, 18.887], [4.018, 1.086, 22.195], [9.815, 8.322, 19.705], [0.451, 0.712, 17.724], [8.24, 1.358, 17.417], [7.664, 3.494, 18.919], [0.527, 7.703, 23.667], [5.953, 6.476, 14.91], [2.27, 5.216, 21.91], [9.269, 9.001, 23.3], [0.493, 4.794, 13.524], [7.62, 6.385, 20.03], [0.52, 10.143, 23.725], [5.669, 2.158, 19.606], [9.012, 5.055, 19.032], [3.736, 5.624, 16.339], [2.267, 10.468, 21.906], [0.518, 1.084, 22.199], [2.268, 3.748, 23.302], [0.888, 5.947, 16.251], [5.771, 7.747, 21.71], [2.341, 4.942, 18.887], [3.394, 2.515, 15.902], [7.578, 9.974, 17.693], [2.471, 2.421, 18.496], [8.245, 3.762, 14.909], [7.49, 6.584, 13.92], [0.648, 8.494, 15.878], [9.39, 7.073, 18.158], [0.859, 6.469, 10.331], [1.636, 3.396, 19.821], [7.192, 3.168, 13.512], [4.813, 3.891, 19.263], [7.404, 0.415, 14.874], [4.036, 1.024, 20.06], [4.985, 0.329, 12.266], [7.934, 8.176, 13.155], [2.226, 7.198, 15.864], [9.006, 9.978, 19.109], [9.528, 7.563, 16.373], [5.461, 1.946, 17.559], [6.325, 10.151, 16.155]]}, "structure_after_r2SCAN": {"cell_angstrom": [10.5, 10.5, 29.0], "elements": "O O O O O O Si O O O O Si O Si O O O O O O Si Si O O O Si O O Si Si O O Si O O O Si Si O O O Si O Si O Si O O O O O Si Si Si O O Si Si O Si O Si O Si O O O Si O O O Si O O O Hf O O O Hf Hf Hf O O O Hf Hf O O O O O O O O O O O Hf O O Hf O Hf O Hf O O Hf Hf O O Hf O O Hf Hf Hf O O O O O Hf Hf Hf O O O O O O Hf O O O Hf Hf O O Hf Hf O O O O Ga O O Ga O O O Ga Ga O Ga O Te O Te O Ga O O", "tags": "100011010110110101000100011010111101001101001011100110001101101100100010121122221211212212122221111112212112212121122112222121111212211211122212111111111111111111111", "positions_angstrom": [[4.977, 5.744, 11.677], [0.661, 9.747, 8.244], [6.392, 0.08, 5.979], [7.056, 6.276, 7.869], [6.515, 1.871, 14.863], [6.612, 4.573, 9.909], [3.548, 4.322, 8.49], [9.001, 6.252, 14.928], [1.014, 5.761, 5.621], [0.924, 1.273, 9.891], [6.531, 8.909, 18.705], [2.032, 4.522, 5.92], [2.734, 7.156, 11.731], [6.859, 9.433, 9.998], [0.21, 8.219, 6.126], [9.043, 2.267, 9.594], [8.786, 9.761, 6.969], [3.546, 5.519, 9.567], [6.623, 9.384, 8.393], [3.448, 2.837, 9.138], [7.683, 5.137, 8.8], [8.936, 8.577, 11.908], [4.848, 4.446, 7.521], [6.923, 8.059, 6.043], [3.56, 4.6, 5.268], [10.428, 5.577, 9.383], [5.82, 3.249, 12.197], [0.083, 6.417, 8.032], [1.522, 10.34, 9.465], [8.781, 2.547, 7.993], [8.052, 8.434, 10.49], [2.604, 4.499, 11.707], [2.041, 2.064, 14.888], [4.478, 10.227, 13.832], [0.452, 0.403, 5.865], [0.369, 2.975, 11.671], [10.4, 6.648, 6.422], [6.131, 1.59, 6.546], [0.44, 4.038, 9.388], [5.811, 4.146, 16.446], [1.228, 3.154, 5.471], [0.069, 2.634, 10.142], [7.602, 1.926, 7.105], [0.953, 1.858, 6.432], [1.586, 9.172, 10.569], [5.069, 4.354, 5.914], [8.87, 5.698, 9.788], [5.495, 9.244, 10.96], [6.888, 0.191, 12.825], [2.431, 1.623, 7.041], [10.278, 2.245, 7.486], [1.474, 3.75, 12.568], [8.103, 0.78, 11.749], [3.51, 1.493, 8.234], [5.62, 2.829, 5.594], [5.017, 1.381, 7.7], [5.406, 5.695, 16.095], [6.212, 4.685, 11.523], [8.871, 6.285, 5.936], [3.439, 5.759, 11.183], [8.366, 2.243, 12.218], [7.275, 6.494, 6.277], [7.429, 5.162, 12.512], [1.278, 7.703, 11.196], [2.263, 4.556, 7.532], [8.531, 4.134, 7.861], [7.272, 0.483, 10.361], [10.399, 9.663, 6.798], [6.222, 5.468, 5.522], [3.064, 0.186, 9.043], [10.416, 7.904, 12.067], [7.186, 9.444, 6.858], [1.247, 8.655, 19.23], [4.057, 9.863, 23.499], [0.378, 6.125, 19.877], [9.311, 1.404, 19.056], [9.293, 2.216, 21.497], [7.553, 7.423, 23.453], [7.559, 9.865, 23.501], [5.804, 3.464, 23.081], [7.451, 2.955, 16.616], [7.556, 0.805, 21.976], [1.748, 0.482, 14.826], [7.502, 0.984, 19.9], [4.055, 2.17, 23.448], [3.807, 3.607, 17.46], [4.059, 6.05, 21.975], [9.306, 10.186, 21.687], [9.22, 0.577, 14.537], [4.054, 4.613, 23.507], [9.275, 10.187, 11.876], [2.299, 2.21, 21.496], [0.56, 4.61, 23.511], [9.301, 7.464, 21.496], [5.808, 10.187, 21.684], [2.302, 2.626, 13.39], [5.812, 6.536, 17.399], [3.433, 10.19, 17.155], [10.581, -0.194, 15.725], [4.128, 6.551, 19.846], [8.864, 9.047, 16.249], [5.809, 8.715, 23.073], [5.802, 2.213, 21.493], [2.27, 6.704, 19.219], [7.554, 4.614, 23.511], [10.124, 4.437, 15.164], [9.075, 4.324, 16.987], [0.55, 2.168, 23.452], [9.303, 3.464, 23.086], [5.995, 7.162, 19.242], [5.808, 4.934, 21.691], [2.711, 7.427, 17.42], [7.556, 6.053, 21.981], [0.648, 0.921, 19.93], [0.815, 2.865, 15.567], [2.31, 8.712, 23.074], [0.56, 6.047, 21.978], [4.655, 0.556, 15.945], [10.393, 3.329, 19.267], [2.315, 7.459, 21.489], [7.549, 2.171, 23.454], [4.063, 7.42, 23.447], [9.308, 4.938, 21.699], [2.207, 0.167, 18.682], [4.056, 0.801, 21.974], [9.862, 8.109, 19.519], [0.535, 0.501, 17.491], [8.285, 1.152, 17.215], [7.721, 3.272, 18.755], [0.565, 7.418, 23.445], [5.97, 6.307, 14.739], [2.308, 4.932, 21.688], [9.307, 8.716, 23.079], [0.668, 4.779, 13.493], [7.642, 6.11, 19.824], [0.558, 9.859, 23.504], [5.722, 1.913, 19.408], [9.088, 4.844, 18.888], [3.755, 5.384, 16.128], [2.304, 10.184, 21.685], [0.555, 0.8, 21.978], [2.306, 3.463, 23.081], [0.882, 5.8, 16.184], [5.809, 7.462, 21.489], [2.387, 4.704, 18.661], [3.462, 2.296, 15.709], [7.656, 9.733, 17.516], [2.531, 2.179, 18.29], [8.305, 3.604, 14.782], [7.538, 6.489, 13.813], [0.742, 8.302, 15.672], [9.384, 6.893, 17.984], [0.897, 6.426, 10.315], [1.695, 3.158, 19.602], [7.215, 3.033, 13.42], [4.851, 3.647, 19.093], [7.501, 0.243, 14.778], [4.084, 0.753, 19.838], [5.052, 0.25, 12.17], [7.98, 8.116, 13.101], [2.263, 6.96, 15.686], [9.086, 9.76, 18.88], [9.621, 7.38, 16.21], [5.499, 1.745, 17.371], [6.392, 9.94, 16.0]]}, "run_times": ["melt and quench of 2 cells with the learned potential PET-MAD, 64 runs (165 atoms): 2,039 to 6,008 s each on 4 vCPUs (AMD EPYC, Intel Xeon).", "r²SCAN relaxation, 128 runs (165 atoms): 120 to 684 s each on 16 vCPUs (AMD EPYC, Intel Xeon).", "HSE06 single point, 4 runs (165 atoms): 611 to 783 s each on 16 vCPUs (AMD EPYC)."]}